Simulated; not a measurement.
{"formula": "CaY3Rh4", "space_group": "P4/mmm", "property": "Bader charges", "method": {"name": "r²SCAN, with Bader's analysis of the density", "program": "our DFT code", "known_error": "In our tests on over 100 crystals, our DFT code's and VASP's mean charges of an element differed by 0.01 e in the median, and by about 0.3 e at most, in perchlorates, where our DFT code's match a calculation with all the electrons."}, "notes": ["A Bader charge is not an oxidation state: in a salt it's usually smaller, and in an alloy it also counts how the atoms share the space.", "Our own script averages the atoms' charges, and gives any maximum of the density on a bond between two like atoms of a non-metal or metalloid to those atoms.", "Electrons between the atoms, as in an electride, count as an atom's unless the density has a maximum there."], "structure": {"cell": {"a": 4.816, "c": 6.825}, "sites": [["Ca", "1a", 0, 0, 0], ["Y", "1b", 0, 0, 0.5], ["Y", "1c", 0.5, 0.5, 0], ["Y", "1d", 0.5, 0.5, 0.5], ["Rh", "4i", 0, 0.5, 0.2567]], "relaxed_in": "r²SCAN", "starting_structure": "a calculated one from the Alexandria database"}, "values": {"mean_charges_e": {"Ca": 1.28, "Y": 1.6, "Rh": -1.52}, "mean_basin_volumes_Å3": {"Ca": 12.3, "Y": 14.6, "Rh": 25.6}}, "ground_state": {"method": "r²SCAN", "program": "our DFT code", "energy_above_hull_meV_per_atom": 5, "magnetic_order": "none"}, "run_times": {"this_property": ["Our DFT code, r²SCAN single point with Bader charges (8 atoms, 500 k-points): 16 s on 4 vCPUs (AMD EPYC)."]}}